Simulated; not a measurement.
{"step": "Al(CH3CH(CH2)CH3)F* → AlF* + CH3CH(CH2)CH3*", "abbreviations": {"CH3CH(CH2)CH3": "isobutyl, C4H9"}, "face": "RuAl(100)", "about": "Part of a network of reactions for the thermal atomic layer deposition of RuAl on itself. The slab was cut from the crystal at rev-vdW-DF2's lattice (a = 2.993 Å), and is 8.8 Å thick, with its lowest 57% of atoms held and Al outermost. In rev-vdW-DF2 it had the lowest surface energy of 8 endings of 5 low-index faces that aren't polar, each in its smallest cell, at chemical potentials midway between those of the film's equilibria with its two neighbouring solids. In rev-vdW-DF2's tests of this slab with Cl, CO and an adatom, a finer k-mesh than the energies' moved an energy of adsorption by up to 0.02 eV (0.9%), a wider cell (where the site was the same) by 0.02 eV (0.9%), and more held layers by 0.02 eV (1.2%), where the percentages are of those energies' mean size.", "method": "Plane-wave PAW DFT in our DFT code. rev-vdW-DF2 made the structures and vibrations, from starts that learned potentials proposed, and r²SCAN+rVV10, optB88-vdW and RPBE are single points on those structures. optB88-vdW is close kin to rev-vdW-DF2, so their agreement shows little, and RPBE has no dispersion, so it binds large fragments too weakly. A star marks what is adsorbed. Each fragment is alone in its cell on a clean face, where a film that grows is crowded and rough. Energies are electronic, with no zero-point energy unless they say so. The slab is Al48Ru36, with its lowest 48 atoms held, in a cell of 1.07 nm² by 27.5 Å, with a dipole correction. Its k-mesh is 2×2 shifted for structures and 3×3 for energies, which are extrapolated from a Gaussian smearing of 0.2 eV. Each energy had a search for lower electronic states. rev-vdW-DF2's also tested for a magnet, and the other methods have spin only where it found one. Wavenumbers are with the slab held still, so by the reduced mass the stretch of a bond to one of its atoms is too low, by up to about half where that atom is much the lighter. Reactants and products are each at their lowest found, and apart, from runs that aren't among those timed here. Atoms count as bonded within 1.22 times the sum of their covalent radii plus 0.1 Å, and hollows of different stacking aren't told apart.", "search": "The learned potential PET-MAD began 18 scans and 40 guesses with the bonds half made, and refined the lowest, which it also tried at 24 other places. Another learned potential climbed from 32 copies of the lowest tops. DFT tried 3 of the lowest paths, and a lower one may exist. Moves between sites and conformers are taken to be faster than the step. One calculator jumped between all these structures, which is the likely cause of any warning on its trajectory's energy.", "known_errors": ["Against 15 barriers of small molecules on Ru, Rh, Ir and NiAl, derived from measurements (three are those of functionals that match molecular beams, one of them RPBE), the mean absolute error was 0.41 eV (46% of the mean size) in rev-vdW-DF2, 0.50 (55%) in r²SCAN+rVV10, 0.35 (39%) in optB88-vdW and 0.16 (18%) in RPBE. On average rev-vdW-DF2 put the 7 from the gas 0.56 eV (77%) too low, the 5 splittings on the surface 0.29 eV (31%) too low and the 3 recombinations 0.28 eV (22%) too high. In rev-vdW-DF2, 29 differences between them of over 0.2 eV (0.87 on average) were 58% off, and 86% had the right sign. So rev-vdW-DF2 missed our pass mark (0.2 eV and 25%, with differences under 50% off and 85% right in sign). RPBE met it. Trends between faces are barely tested. No measured case had a halogen, a precursor or a large ligand, or was on Mo or a silicide.", "In all 26 whole reactions that were checked against tabulated enthalpies (of metal halides, carbonyls and RuO₄), all four methods put the way from the gaseous precursor to the film too far uphill, by a mean 1.6 to 1.9 eV a molecule (47% to 57% of the mean size). Their spread doesn't show this error, and how it's shared among the steps is unknown.", "A random 162 steps were searched again on PET-MAD alone, about three times as hard and from another seed. In rev-vdW-DF2 its top was over 0.1 eV lower (about 14% of a typical barrier) in 24, and that much higher in 11. Only 10 of the lower ones were converged saddles that lead to the products, and those were at most 0.5 eV lower.", "As a test of the program alone, VASP made r²SCAN+rVV10 single points on the same structures for 1099 steps of smaller fragments without spin. Its barriers differed from our DFT code's by a mean 0.004 eV (0.6% of their mean size), and by at most 0.03."], "outcome": "The top is a saddle that was converged on DFT's forces, with a negative curvature along its mode. DFT relaxations from its two sides gave the structures before and after it. Those could stop at 0.05 eV/Å, so either may be a shelf and no true minimum.", "top_above_the_reactants_eV": {"r²SCAN+rVV10": 1.04, "optB88-vdW": 0.8, "RPBE": 0.9}, "reaction_energy_eV": {"rev-vdW-DF2": 0.35, "r²SCAN+rVV10": 0.72, "optB88-vdW": 0.34, "RPBE": 0.38, "range": "0.38 eV, 85% of their mean size (0.38 eV without RPBE)", "signs": "agree"}, "rates": {"about": "By transition-state theory, at kT/h over the highest in free energy of the top and the two sides, with no tunnelling, diffusion or count of equivalent paths. Where two fragments meet, a constant is per site, and is to be multiplied by both coverages. The adsorbate's atoms vibrate harmonically on a rigid slab, with imaginary modes and those under 50 cm⁻¹ raised to that, which understates the entropy of what is loosely bound.", "°C": [200, 300, 400], "forward": {"rev-vdW-DF2_zero_point_change_to_the_top_eV": -0.06, "rev-vdW-DF2_prefactor_over_the_top_at_300_°C_per_s": "3.6e+12", "log10_rate_constant_per_s": {"rev-vdW-DF2": [5.0, 6.4, 7.3], "r²SCAN+rVV10": [2.1, 4.0, 5.3], "optB88-vdW": [4.7, 6.1, 7.1], "RPBE": [3.6, 5.2, 6.3], "range": [2.9, 2.4, 2.0], "range_without_RPBE": [2.9, 2.4, 2.0]}}, "backward": {"rev-vdW-DF2_zero_point_change_to_the_top_eV": -0.01, "rev-vdW-DF2_prefactor_over_the_top_at_300_°C_per_s": "9.0e+11", "log10_rate_constant_per_s": {"rev-vdW-DF2": [7.6, 8.4, 8.9], "r²SCAN+rVV10": [8.6, 9.2, 9.6], "optB88-vdW": [7.1, 8.0, 8.6], "RPBE": [6.5, 7.4, 8.1], "range": [2.1, 1.8, 1.5], "range_without_RPBE": [1.5, 1.2, 1.0]}}}, "in_rev-vdW-DF2": {"apart": {"Al(CH3CH(CH2)CH3)F*": "Al to 4 Al and 1 Ru; F to 1 Al", "AlF*": "Al to 4 Al; F to 1 Al", "CH3CH(CH2)CH3*": "C to 1 Al"}, "along_the_path": {"before": {"eV_against_the_top_on_the_structures_mesh": -0.78, "parting_Al1–C2_Å": 1.98, "bonded": "Al to 4 Al and 1 Ru; F to 1 Al"}, "top": {"eV_against_the_top_on_the_structures_mesh": 0.0, "parting_Al1–C2_Å": 2.61, "bonded": "Al to 3 Al and 1 Ru; C to 1 Al; F to 1 Al"}, "after": {"eV_against_the_top_on_the_structures_mesh": -0.43, "parting_Al1–C2_Å": 5.22, "bonded": "Al to 4 Al; C to 1 Al; F to 1 Al"}}, "at_the_top": {"bonds_to_the_slab_Å": {"Al1–Al(s)": [2.48, 2.82, 2.83], "Al1–Ru(s)": [3.03], "C2–Al(s)": [2.13], "F15–Al(s)": [1.88]}, "own_bonds_Å": {"C2–C5": 1.54, "C5–C7": 1.53, "C5–C11": 1.53, "Al1–F15": 1.91}, "bader_charge_e": -1.26, "bader_charges_e": {"Al1": 0.6, "C2": -0.7, "C5": 0.08, "C7": 0.01, "C11": 0.02, "F15": -1.0}, "work_function_eV": {"clean": 3.36, "with_it": 3.6}, "d_band_centre_of_the_bonded_atoms_when_clean_eV": -1.24, "largest_move_of_a_slab_atom_Å": 0.26, "wavenumbers_cm-1": "73i 50 61 83 111 137 146 173 226 231 241 293 296 365 389 401 503 509 797 884 925 938 967 1029 1132 1152 1162 1256 1263 1342 1345 1365 1425 1431 1443 1446 2659 2797 2818 2920 2923 2984 2984 2989 2996", "structure_Å": "Al1 0.00 0.00 1.88; C2 1.20 -2.27 2.36; H3 1.31 -1.47 3.14; H4 2.25 -2.59 2.24; C5 0.38 -3.41 2.99; H6 0.05 -4.08 2.15; C7 -0.89 -2.93 3.69; H8 -1.54 -2.35 3.00; H9 -1.47 -3.78 4.07; H10 -0.64 -2.27 4.54; C11 1.23 -4.28 3.92; H12 1.60 -3.68 4.76; H13 0.64 -5.12 4.33; H14 2.10 -4.69 3.39; F15 0.33 1.87 1.96; Ru(s) 0.54 0.05 -1.10; Al(s) 0.16 2.20 0.12; Al(s) -1.68 -0.39 0.10; Al(s) 1.00 -2.07 0.25"}}, "run_times": ["a search for a fragment's poses with the learned potential PET-MAD (99 atoms): 773 s on 16 vCPUs (AMD EPYC).", "a search for a step's saddles with the learned potential PET-MAD (99 atoms): 1,244 s on 16 vCPUs (AMD EPYC).", "rev-vdW-DF2 search for a saddle and its ends in our DFT code, with the learned potential PET-MAD choosing the steps, 2 runs (99 atoms): 200 to 7,652 s each on 16 vCPUs (AMD EPYC, Intel Xeon).", "rev-vdW-DF2 relaxation of a slab in our DFT code (84 atoms): 28 s on 16 vCPUs (AMD EPYC).", "rev-vdW-DF2 single point on a slab in our DFT code, with a search for lower electronic states, 3 runs (84 to 99 atoms): 16 to 240 s each on 16 vCPUs (AMD EPYC).", "r²SCAN+rVV10 single point on a slab in our DFT code, with a search for lower electronic states, 2 runs (84 to 99 atoms): 105 to 385 s each on 16 vCPUs (AMD EPYC, Intel Xeon).", "optB88-vdW single point on a slab in our DFT code, with a search for lower electronic states, 2 runs (84 to 99 atoms): 30 to 45 s each on 16 vCPUs (AMD EPYC).", "RPBE single point on a slab in our DFT code, with a search for lower electronic states, 2 runs (84 to 99 atoms): 25 to 43 s each on 16 vCPUs (AMD EPYC).", "searches for saddles and their ends with a learned potential, and not DFT (99 atoms): 41 s on one shared H100.", "rev-vdW-DF2 force constants of an adsorbate by finite differences in our DFT code, 3 runs (99 atoms): 389 to 1,465 s each on 16 vCPUs (AMD EPYC, Intel Xeon)."]}